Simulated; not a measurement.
{"film": "fluorosilicate glass (SiOF) with 7% F", "guest": "Mo", "charge": "+1", "method": "Plane-wave PAW DFT in our DFT code, at Γ, in fixed periodic cells with one added atom of the guest. Many starts were proposed by a learned potential, and r²SCAN found every structure here, with a cutoff of 330 eV, coarse grids and a held total spin. Energies are single points at those structures, with a free spin and the program's search for lower electronic states, in r²SCAN, r²SCAN+rVV10 and PBEsol at 570 eV, and in HSE06 and DD-PBE0 at 510 eV. (The cutoffs are smooth, and the program's warnings quote their upper ends, 10% higher.) Another method may prefer another site, spin or path than r²SCAN's. DD-PBE0 is PBE0 with 1/ε∞ of exact exchange, here 0.48. A full shell with a wide gap was tested for a magnetic state only in r²SCAN. There is no spin–orbit coupling, and no thermal or zero-point term. A cell's highest filled and lowest empty Kohn–Sham levels are given where they lie at the guest, shifted for its images, which can put them outside the gap.", "cells": "The film is modelled by 5 periodic cells, with no surface, which were chosen from 12 for a low energy and a wide gap. Each was built from chosen groups, with no dangling bond, by Wooten, Winer and Weaire's bond switching on our own rough springs, at a chosen 2.1 g/cm³, so its chemistry is assumed, and a deposited film has more defects. The learned potential PET-MAD-S 1.6 then relaxed each, with or without a brief anneal, and kept whichever of 50 or more local disturbances lowered it, and r²SCAN+rVV10 relaxed it to zero stress. This record uses 3 of them.", "check_against_measurements": "This film and charge haven't been checked. In the method's main check, which it missed, singly charged ions' barriers in SiO₂ and As₂Se₃ were about a quarter too low. Six looser comparisons were from 56% too low to 31% too high, and four disputed or doubtful measurements were missed by factors of 2 to 9.", "known_errors": "Cells' barriers scatter by a median 21% of their mean. A missed chain leaves a barrier too high, and a missed site too low. Searched twice as hard from another seed, 11 barriers under 2.8 eV moved by a mean of 7% (37% at worst). Higher ones are usually too high: 11 moved by a mean of 12% (39% at worst), mostly downwards. The RPA, at r²SCAN's structures, differed from 113 full shells' barriers by a mean of 4%, and VASP's r²SCAN from 14 barriers by 1%. In cells four times as large, 9 barriers at charge +1 moved by a mean of 1.4%, and 3 other saddles weren't found again. Real films have rarer and deeper traps, and other defects, than a few small cells do.", "film_alone": {"atoms_in_a_cell": {"Si": 36, "F": 8, "O": 68}, "density_g_per_cm3": 2.2, "r²SCAN_permittivity_at_Γ_as_a_median_of_three_cells": {"static": 3.58, "optical": 2.07}, "gap_at_Γ_eV": {"r²SCAN": 6.57, "r²SCAN+rVV10": 6.45, "PBEsol": 5.86, "HSE06": 7.68, "DD-PBE0": 10.86}}, "definitions": "A cell's barrier is the highest top on the lowest chain of hops found that takes the guest from its lowest site to a site at least 10 Å away, and counts from the lowest site. The search, in r²SCAN, pulled the guest from the low sites in many directions, ran elastic bands between some of them, converged the saddles that mattered, and relaxed to both sides of each. The other methods were run only at the first site and r²SCAN's one or two highest tops, so they can miss their own highest. It's that atom's own barrier, with no field and no other defect. The charge is the whole cell's, and the barrier has no correction for its images. The film's strain energy is that of its atoms as they stand, with the guest taken away, over the untouched film. Its lasting change compares the last site with the first, each emptied and relaxed. Two of the film's atoms count as bonded up to 0.33 Å over their covalent radii's sum, unless both are Si, Ge, B or P and they share two or more N, O or C neighbours. A bond is listed as broken or made only if their distance also changes by over 0.5 Å, and a metal's contacts with metals, Si or Ge aren't listed.", "this_charge's_mean_energy_over_the_stablest_at_mid-gap_eV": {"r²SCAN": 0.0, "HSE06": 0.0}, "mean_barrier_eV": {"r²SCAN": 0.64, "r²SCAN+rVV10": 0.66, "PBEsol": 0.65, "HSE06": 0.6, "DD-PBE0": 0.59}, "methods_spread_percent_of_r²SCAN's": 11, "methods_agree_on_the_cells'_order": false, "rates": {"about": "log₁₀ of the rate a second of such a move, from each method's mean barrier, with an assumed prefactor of 10¹³ a second, no field, and the film and the charge unchanged. An error of 0.2 eV is 1.5 powers of ten at 400 °C.", "100 °C": {"r²SCAN": 4.4, "r²SCAN+rVV10": 4.1, "PBEsol": 4.2, "HSE06": 4.9, "DD-PBE0": 5.0, "r²SCAN's_slowest_and_fastest_cells": [0.6, 6.6]}, "400 °C": {"r²SCAN": 8.2, "r²SCAN+rVV10": 8.1, "PBEsol": 8.1, "HSE06": 8.5, "DD-PBE0": 8.6, "r²SCAN's_slowest_and_fastest_cells": [6.1, 9.5]}}, "by_cell": {"cell 1": {"search": "236 pulls and 19 bands met 49 sites and 6 converged saddles, in 4,769 force calls, of which the last 3,819 gained little or nothing.", "barrier_eV": {"r²SCAN": 0.92, "r²SCAN+rVV10": 0.93, "PBEsol": 0.81, "HSE06": 0.89, "DD-PBE0": 0.89}, "r²SCAN": {"lowest_site": {"film's_bonds_changed": "none", "neighbours_Å": "O 2.29, O 2.35, O 2.72", "guest's_Bader_charge_e": 0.92, "cell's_moment_μB": 5.0, "guest's_Hirshfeld_moment_μB": 4.48, "highest_filled_level": {"over_the_film's_valence_edge_eV": 2.5, "share_on_the_guest": 0.77}, "lowest_empty_level": {"over_the_film's_valence_edge_eV": 5.18, "share_on_the_guest": 0.35}, "film's_strain_energy_eV": 0.47, "atoms_within_3.6_Å_of_the_guest_xyz": "O -0.83 -0.30 -2.11; O 0.93 -0.26 2.14; O 2.61 -0.71 0.31; F 0.65 -2.80 -0.53; Si 2.40 -0.96 1.89; O -2.14 -2.08 1.26; O 1.14 1.19 -2.88; Si -2.08 -1.40 -2.17; O -3.08 -1.02 -0.97; O -0.94 1.27 3.07; Si -0.13 0.42 -3.45; Si -3.29 -1.12 0.64; O -3.26 0.33 1.32; Si 0.51 0.70 3.43; O 1.21 3.36 0.31"}, "highest_top": {"distance_from_the_lowest_site_Å": 10.7, "film's_bonds_changed_since_then": "none", "neighbours_Å": "O 2.27, O 2.34, O 2.68, O 2.68", "guest's_Bader_charge_e": 0.89, "cell's_moment_μB": 5.0, "guest's_Hirshfeld_moment_μB": 4.4, "highest_filled_level": {"over_the_film's_valence_edge_eV": 2.6, "share_on_the_guest": 0.8}, "lowest_empty_level": {"over_the_film's_valence_edge_eV": 5.11, "share_on_the_guest": 0.32}, "film's_strain_energy_eV": 0.64, "atoms_within_3.6_Å_of_the_guest_xyz": "O 1.31 1.84 -0.25; O -2.19 -0.70 0.45; O -0.15 1.35 -2.31; O -0.35 -2.43 1.08; Si -1.69 -1.73 1.65; O 2.63 0.42 1.41; Si 2.05 1.91 1.23; Si 1.02 2.34 -1.82; O -2.53 0.31 -1.95; Si -2.97 -0.91 -1.00; O -1.29 -0.92 2.96; O 0.97 2.21 2.38; Si -1.42 0.68 -3.09"}, "hops": [{"top_eV": 0.25, "top_is": "the highest point of a pull or a band, as no saddle converged", "neighbours_at_the_top_Å": "O 2.35, O 2.61", "next_site_eV": 0.09, "neighbours_there_Å": "O 2.30, O 2.32, O 2.79", "guest_moves_Å": 1.6, "film's_largest_move_Å": 0.3}, {"top_eV": 0.63, "top_is": "a site with next to no barrier beside it", "neighbours_at_the_top_Å": "O 2.39, O 2.65", "next_site_eV": 0.23, "neighbours_there_Å": "O 2.34, F 2.44", "guest_moves_Å": 3.8, "film's_largest_move_Å": 0.5, "lesser_sites_passed": 2}, {"top_eV": 0.64, "neighbours_at_the_top_Å": "O 2.44, F 2.44, O 2.59", "next_site_eV": 0.54, "neighbours_there_Å": "O 2.27, F 2.31, O 2.73", "guest_moves_Å": 1.9, "film's_largest_move_Å": 1.0}, {"top_eV": 0.78, "neighbours_at_the_top_Å": "F 2.33, O 2.54, O 2.70", "next_site_eV": 0.41, "neighbours_there_Å": "O 2.26, O 2.32, O 2.77", "guest_moves_Å": 3.2, "film's_largest_move_Å": 0.5, "lesser_sites_passed": 1}, {"top_eV": 0.92, "neighbours_at_the_top_Å": "O 2.27, O 2.34, O 2.68, O 2.68", "next_site_eV": 0.61, "neighbours_there_Å": "O 2.23, O 2.28", "guest_moves_Å": 2.6, "film's_largest_move_Å": 0.4}], "film's_bonds_changed_at_the_end": "none", "lasting_change_in_the_film_eV": 0.0}}, "cell 2": {"search": "319 pulls and 13 bands met 66 sites and 20 converged saddles, in 5,859 force calls, of which the last 3,668 gained little or nothing.", "barrier_eV": {"r²SCAN": 0.47, "r²SCAN+rVV10": 0.46, "PBEsol": 0.49, "HSE06": 0.48, "DD-PBE0": 0.47}, "r²SCAN": {"lowest_site": {"film's_bonds_changed": "none", "neighbours_Å": "O 2.26, O 2.31, O 2.68", "guest's_Bader_charge_e": 0.9, "cell's_moment_μB": 5.0, "guest's_Hirshfeld_moment_μB": 4.51, "highest_filled_level": {"over_the_film's_valence_edge_eV": 2.64, "share_on_the_guest": 0.79}, "lowest_empty_level": {"over_the_film's_valence_edge_eV": 5.2, "share_on_the_guest": 0.36}, "film's_strain_energy_eV": 0.47, "atoms_within_3.6_Å_of_the_guest_xyz": "O 1.97 -0.09 1.11; O -2.20 -0.54 -0.47; O -1.05 -2.28 0.96; F 0.18 -0.37 2.89; F 1.71 -2.26 -1.23; O -1.59 0.78 -2.55; Si -2.53 -1.80 0.54; Si 1.74 -0.13 2.77; O 3.04 0.64 -1.19; Si -2.88 0.31 -1.71; Si 3.39 0.08 0.27"}, "highest_top": {"distance_from_the_lowest_site_Å": 10.0, "film's_bonds_changed_since_then": "none", "neighbours_Å": "O 2.23, O 2.48, O 2.48", "guest's_Bader_charge_e": 0.9, "cell's_moment_μB": 5.0, "guest's_Hirshfeld_moment_μB": 4.46, "highest_filled_level": {"over_the_film's_valence_edge_eV": 2.46, "share_on_the_guest": 0.81}, "film's_strain_energy_eV": 0.63, "atoms_within_3.6_Å_of_the_guest_xyz": "O 1.14 -0.73 -1.77; O -1.75 1.41 1.06; O -0.51 -0.24 2.42; F 2.85 -0.53 0.07; Si -2.04 0.26 2.16; Si 2.70 -0.29 -1.48; O -1.10 2.74 -1.04; Si -2.37 2.32 -0.14; O -2.84 -0.96 1.47; Si 0.36 -1.15 -3.18; O -1.05 -1.81 -2.78; O 0.06 -2.73 2.29"}, "hops": [{"top_eV": 0.44, "neighbours_at_the_top_Å": "O 2.38, O 2.70", "next_site_eV": 0.21, "neighbours_there_Å": "O 2.26, O 2.29, O 2.66", "guest_moves_Å": 2.9, "film's_largest_move_Å": 0.6, "lesser_sites_passed": 1}, {"top_eV": 0.36, "neighbours_at_the_top_Å": "O 2.25, O 2.35, O 2.80", "next_site_eV": 0.22, "neighbours_there_Å": "O 2.26, O 2.27, O 2.70", "guest_moves_Å": 2.0, "film's_largest_move_Å": 0.7, "lesser_sites_passed": 1}, {"top_eV": 0.34, "neighbours_at_the_top_Å": "O 2.20, O 2.43, O 2.44", "next_site_eV": 0.11, "neighbours_there_Å": "O 2.17, O 2.18", "guest_moves_Å": 1.7, "film's_largest_move_Å": 0.3, "lesser_sites_passed": 1}, {"top_eV": 0.29, "neighbours_at_the_top_Å": "O 2.20, O 2.38, O 2.60", "next_site_eV": 0.12, "neighbours_there_Å": "O 2.24, O 2.28", "guest_moves_Å": 1.4, "film's_largest_move_Å": 0.3}, {"top_eV": 0.31, "neighbours_at_the_top_Å": "O 2.38, O 2.61, O 2.63", "next_site_eV": 0.15, "neighbours_there_Å": "O 2.26, O 2.27", "guest_moves_Å": 1.9, "film's_largest_move_Å": 0.2, "lesser_sites_passed": 1}, {"top_eV": 0.47, "neighbours_at_the_top_Å": "O 2.23, O 2.48, O 2.48", "next_site_eV": 0.42, "neighbours_there_Å": "O 2.21, O 2.29, O 2.77", "guest_moves_Å": 2.1, "film's_largest_move_Å": 0.3, "lesser_sites_passed": 1}], "film's_bonds_changed_at_the_end": "none", "lasting_change_in_the_film_eV": 0.0}}, "cell 3": {"search": "219 pulls and 16 bands met 52 sites and 8 converged saddles, in 4,377 force calls, of which the last 3,743 gained little or nothing.", "barrier_eV": {"r²SCAN": 0.54, "r²SCAN+rVV10": 0.6, "PBEsol": 0.66, "HSE06": 0.42, "DD-PBE0": 0.4}, "r²SCAN": {"lowest_site": {"film's_bonds_changed": "none", "neighbours_Å": "O 2.23, O 2.29", "guest's_Bader_charge_e": 0.89, "cell's_moment_μB": 5.0, "guest's_Hirshfeld_moment_μB": 4.51, "highest_filled_level": {"over_the_film's_valence_edge_eV": 1.94, "share_on_the_guest": 0.78}, "film's_strain_energy_eV": 0.48, "atoms_within_3.6_Å_of_the_guest_xyz": "O 0.13 1.64 1.51; O 0.49 -1.45 -1.71; O 2.78 -0.95 -0.41; Si 2.14 -1.13 -1.87; O -3.28 -0.51 -0.68; Si -1.04 1.80 2.68; O 1.58 3.01 -0.24; Si 1.29 2.86 1.34; O -2.59 2.04 -1.07; O -1.75 0.39 2.98; O 2.21 0.25 -2.71; Si -0.44 -1.61 -3.11"}, "highest_top": {"distance_from_the_lowest_site_Å": 6.2, "film's_bonds_changed_since_then": "none", "neighbours_Å": "O 2.29", "guest's_Bader_charge_e": 0.92, "cell's_moment_μB": 5.0, "guest's_Hirshfeld_moment_μB": 4.67, "highest_filled_level": {"over_the_film's_valence_edge_eV": 1.74, "share_on_the_guest": 0.84}, "lowest_empty_level": {"over_the_film's_valence_edge_eV": 3.5, "share_on_the_guest": 0.65}, "film's_strain_energy_eV": 0.38, "atoms_within_3.6_Å_of_the_guest_xyz": "O 1.30 -1.50 -1.15; O -0.46 -0.69 -2.77; O 1.24 2.81 1.18; F -0.61 -2.43 2.13; Si 0.94 -1.49 -2.78; Si 2.65 -1.98 -0.28; O 2.19 -2.28 1.23; F -1.87 2.66 -1.43"}, "hops": [{"top_eV": 0.26, "neighbours_at_the_top_Å": "O 2.40, O 2.71", "next_site_eV": 0.14, "neighbours_there_Å": "O 2.36, O 2.41, O 2.65", "guest_moves_Å": 1.8, "film's_largest_move_Å": 0.3}, {"top_eV": 0.22, "top_is": "the highest point of a pull or a band, as no saddle converged", "neighbours_at_the_top_Å": "O 2.49, O 2.58", "next_site_eV": 0.03, "neighbours_there_Å": "O 2.36, O 2.37", "guest_moves_Å": 1.7, "film's_largest_move_Å": 0.3}, {"top_eV": 0.4, "neighbours_at_the_top_Å": "O 2.44, O 2.50", "next_site_eV": 0.28, "neighbours_there_Å": "O 2.35, O 2.39", "guest_moves_Å": 1.7, "film's_largest_move_Å": 0.7}, {"top_eV": 0.54, "neighbours_at_the_top_Å": "O 2.29", "next_site_eV": 0.06, "neighbours_there_Å": "O 2.40, O 2.41", "guest_moves_Å": 2.9, "film's_largest_move_Å": 0.8, "lesser_sites_passed": 2}, {"top_eV": 0.28, "neighbours_at_the_top_Å": "O 2.29, F 2.41, O 2.65", "next_site_eV": 0.18, "neighbours_there_Å": "O 2.21, F 2.22", "guest_moves_Å": 1.9, "film's_largest_move_Å": 0.5, "lesser_sites_passed": 1}, {"top_eV": 0.46, "neighbours_at_the_top_Å": "O 2.26, O 2.52, F 2.59", "next_site_eV": 0.37, "neighbours_there_Å": "O 2.24, O 2.29", "guest_moves_Å": 1.8, "film's_largest_move_Å": 0.1}], "film's_bonds_changed_at_the_end": "none", "lasting_change_in_the_film_eV": 0.0}}}, "run_times": ["further relaxations at one charge, in r²SCAN at the searches' cutoff, in our DFT code, 3 runs (113 atoms): 141 to 156 s each on one H200.", "a stretch of the search for hops, in r²SCAN at the searches' cutoff, in our DFT code, 3 runs (113 atoms): 1,025 to 1,382 s each on one H200.", "bands that could complete a lower chain, in r²SCAN at the searches' cutoff, in our DFT code (113 atoms): 65 s on one H100.", "single points in r²SCAN, with the search for lower states, in our DFT code, 9 runs (112 to 113 atoms): 142 to 833 s each on 8 vCPUs (AMD EPYC, Intel Xeon).", "single points in r²SCAN, then r²SCAN+rVV10, then PBEsol, with the search for lower states, in our DFT code, 9 runs (113 atoms): 177 to 359 s each on 8 vCPUs (AMD EPYC).", "single points in HSE06, then DD-PBE0, with the search for lower states, in our DFT code, 9 runs (113 atoms): 27 to 34 s each on one H200.", "relaxations of the film with the guest taken out, in r²SCAN at the searches' cutoff, in our DFT code, 3 runs (112 atoms): 145 to 245 s each on 4 vCPUs (AMD EPYC)."]}